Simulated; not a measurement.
{"formula": "SnS2", "space_group": "P6_3/mmc", "property": "phonon spectrum", "method": {"name": "harmonic phonons by finite displacements in r²SCAN+rVV10", "program": "Our DFT code for the forces and phonopy 4.13 for the interpolation, with our own scripts for the force constants and sums", "known_error": "In our tests of r²SCAN, 11 of 136 crystals with a measured structure had an imaginary mode, and in 7 crystals whose lowest mode was at 20i to 73i cm⁻¹, VASP's lay within 9 cm⁻¹ of it."}, "notes": ["The force constants are from frozen waves at 8 distinct wavevectors, on a superlattice that is at least 14 Å across.", "The LO–TO splitting is from Born charges and ε∞ found by perturbation theory in our DFT code with r²SCAN.", "The zone's boundary is listed only where a wave doubles the cell.", "The dispersion's lines are in the reciprocal axes of the conventional cell, and run from Γ up to the wave that doubles the primitive cell. A point with * is interpolated, which is least sure for the lowest branches, and can make a real mode imaginary. At ζ = 0 the longitudinal modes have their shift for that direction.", "A negative frequency is an imaginary one.", "The values leave out spin–orbit coupling.", "The remaining notes are on the crystal's structure and ground state.", "The gap in r²SCAN+rVV10 is typically 20 to 30% too narrow, by our tests."], "caution": "Some of these results are doubtful; see the notes after them.", "structure": {"cell": {"a": 3.652, "c": 13.408}, "sites": [["Sn", "2a", 0, 0, 0], ["S", "4f", "1/3", "2/3", 0.1095]], "relaxed_in": "r²SCAN+rVV10", "starting_structure": "a calculated one from the Open Quantum Materials Database"}, "values": {"has_imaginary_modes": true, "most_imaginary_frequency_cm-1": -16, "most_imaginary_at": "Γ", "highest_frequency_cm-1": 365, "optical_frequencies_at_gamma_cm-1": [-16, -16, 39, 197, 197, 200, 200, 207, 207, 209, 209, 314, 318, 352, 365], "frequencies_at_zone_boundary_cm-1": {"A": [-12, -12, -12, -12, 27, 27, 198, 198, 198, 198, 208, 208, 208, 208, 316, 316, 363, 363], "M": [74, 77, 99, 99, 172, 177, 184, 189, 245, 247, 254, 262, 286, 290, 309, 310, 313, 318], "L": [75, 75, 99, 99, 174, 174, 186, 186, 246, 246, 258, 258, 288, 288, 309, 309, 316, 316]}, "dispersion_cm-1": {"(ζ, 0, 0)": {"ζ = 0": [-16, -16, 0, 0, 0, 39, 197, 197, 200, 200, 207, 207, 209, 313, 314, 318, 352, 365], "ζ = 1/8*": [-2, 39, 40, 42, 70, 72, 194, 198, 215, 217, 220, 226, 261, 309, 311, 318, 337, 347], "ζ = 1/4": [39, 53, 73, 75, 126, 130, 188, 192, 231, 233, 253, 256, 285, 296, 306, 311, 320, 327], "ζ = 3/8*": [64, 69, 93, 93, 160, 166, 185, 189, 242, 244, 258, 264, 284, 287, 304, 307, 319, 322], "ζ = 1/2": [74, 77, 99, 99, 172, 177, 184, 189, 245, 247, 254, 262, 286, 290, 309, 310, 313, 318]}, "(ζ, ζ, 0)": {"ζ = 0": [-16, -16, 0, 0, 0, 39, 197, 197, 200, 200, 207, 207, 209, 313, 314, 318, 352, 365], "ζ = 1/6*": [43, 53, 95, 97, 131, 135, 211, 214, 223, 226, 253, 256, 293, 299, 307, 310, 312, 315], "ζ = 1/4": [69, 72, 126, 128, 153, 156, 222, 226, 248, 252, 252, 257, 289, 292, 305, 306, 309, 310], "ζ = 1/3*": [79, 82, 147, 147, 148, 148, 242, 245, 249, 249, 256, 256, 285, 287, 307, 307, 311, 311], "ζ = 1/2": [74, 77, 99, 99, 172, 177, 184, 189, 245, 247, 254, 262, 286, 290, 309, 310, 313, 318]}, "(0, 0, ζ)": {"ζ = 0": [-16, -16, 0, 0, 0, 39, 197, 197, 200, 200, 207, 207, 209, 209, 314, 318, 362, 365], "ζ = 1/8*": [-16, -16, -3, -3, 7, 38, 197, 197, 200, 200, 207, 207, 209, 209, 314, 318, 362, 364], "ζ = 1/4*": [-15, -15, -6, -6, 15, 36, 197, 197, 199, 199, 207, 207, 209, 209, 314, 317, 362, 364], "ζ = 3/8*": [-14, -14, -9, -9, 21, 32, 198, 198, 199, 199, 208, 208, 209, 209, 315, 317, 363, 364], "ζ = 1/2": [-12, -12, -12, -12, 27, 27, 198, 198, 198, 198, 208, 208, 208, 208, 316, 316, 363, 363]}}, "density_of_states": {"bin_width_cm-1": 20, "percent_of_modes": [0, 2, 4, 8, 4, 4, 3, 4, 3, 5, 6, 6, 11, 5, 10, 19, 3, 1, 0], "percent_imaginary": 0.1}, "mean_frequency_cm-1": null, "zero_point_energy_meV_per_atom": null, "vibrational_entropy_J_per_K_mol_atoms": null, "isochoric_heat_capacity_J_per_K_mol_atoms": null}, "measured": ["Measured on SnS2 (P-3m1): highest zone-centre phonon 339 cm⁻¹ (single crystal, room-temperature far-infrared reflectivity)."], "ground_state": {"method": "r²SCAN+rVV10", "program": "our DFT code", "energy_above_hull_meV_per_atom": 26, "magnetic_order": "none"}, "notes_on_the_results": {"notes": ["There are imaginary modes at 2 of the 8 wavevectors that were calculated. The lowest calculated mode is 16i cm⁻¹ at Γ. It has 64% of its kinetic energy on Sn and 36% on S, and moves the atoms mostly perpendicular to c. So the crystal would probably distort at 0 K, unless zero-point motion prevents it. Heat can make such a structure stable, which harmonic phonons can't show.", "The optical frequencies at Γ are without the shift of the longitudinal modes, which takes none above the highest.", "The sums over the modes don't count as values, since they need every mode to be real. With every imaginary mode, which is 0.1% of all, taken as a real one of the same size, the sums over the zone give a mean frequency of 212 cm⁻¹, a zero-point energy of 39.4 meV per atom, and at 298 K an entropy of 29.3 and a heat capacity of 22.6 J/(K·mol of atoms). The lowest gap in the spectrum runs from 177 to 184 cm⁻¹.", "The remaining notes are on the crystal's structure and ground state.", "The crystal's relaxation moved far from the starting structure.", "The crystal lies 26 meV per atom above another structure of this formula, a measured one (COD 7038079) in space group P-3m1."]}, "run_times": {"this_property": ["Our DFT code, r²SCAN+rVV10 single point (6 atoms, 576 k-points): 15 s on 4 vCPUs (Intel Xeon).", "Our DFT code, r²SCAN+rVV10 single point, 25 runs: from 7 s (6 atoms, 576 k-points) to 80 s (24 atoms, 144 k-points) on 16 vCPUs, summing to 18 min.", "Our DFT code, r²SCAN DFPT permittivity and Born charges with their ground state (6 atoms, 128 k-points, further k-points of its own for the field's response): 31 s on 4 vCPUs (Intel Xeon).", "phonopy, phonon spectrum and thermal properties from given force constants (6 atoms): 2 s on 4 vCPUs (AMD EPYC).", "phonopy, phonon density of states from given force constants (6 atoms): 2 s on 4 vCPUs (AMD EPYC).", "phonopy, phonon dispersion from given force constants (6 atoms): 1 s on 4 vCPUs (AMD EPYC).", "Together these used 4.9 vCPU-hours."]}}